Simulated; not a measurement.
{"formula": "Zn3In2Se6", "space_group": "R3", "property": "relaxed structure and formation energy", "method": {"name": "r²SCAN+rVV10", "program": "dft"}, "notes": ["A learned potential took the relaxation's first steps, and DFT finished it. No distortion of lower symmetry was looked for, except any that an order of spins or orbitals brings, so the crystal may be unstable against one.", "The hull is built from a list of measured and predicted phases of these elements, in the same method. Most of those were relaxed by a learned potential and then loosely by DFT, which in a few left the potential's cell as it was.", "A label such as In1 counts that element's sites, in the structure's order.", "The formation energy is relative to hcp Zn, fcc In and trigonal Se.", "Our list of phases has no other structure of this formula, so none was compared.", "The gap in r²SCAN+rVV10 is typically 20 to 30% too narrow, by our tests."], "structure": {"cell": {"a": 6.956, "c": 19.848}, "sites": [["Zn", "9b", 0.0016, 0.3139, 0], ["In", "3a", 0, 0, 0.1632], ["In", "3a", 0, 0, 0.4964], ["Se", "3a", 0, 0, 0.2957], ["Se", "3a", 0, 0, 0.6279], ["Se", "3a", 0, 0, 0.9503], ["Se", "9b", 0.0363, 0.3699, 0.456]], "relaxed_in": "r²SCAN+rVV10", "before_relaxation": {"source": "a calculated one, made by putting other elements into a structure from the Materials Project or the Crystallography Open Database and relaxing it with the learned potential PET-OMat", "space_group": "R3", "cell": {"a": 7.093, "c": 20.124}, "sites": [["Zn", "9b", 0.0027, 0.3134, 0], ["In", "3a", 0, 0, 0.1626], ["In", "3a", 0, 0, 0.4969], ["Se", "3a", 0, 0, 0.2954], ["Se", "3a", 0, 0, 0.6286], ["Se", "3a", 0, 0, 0.9506], ["Se", "9b", 0.0338, 0.367, 0.4562]]}}, "values": {"formation_energy_eV_per_atom": -0.751, "energy_above_hull_meV_per_atom": 19, "cohesive_energy_eV_per_atom": 3.17, "band_gap_eV": 1.39, "gap_is_direct": true, "least_direct_gap_eV": 1.39, "density_g_per_cm3": 5.39, "volume_Å3_per_atom": 25.21, "magnetic_order": "none", "dimensions_of_bonding": 3, "is_polar": true, "nearest_neighbours_Å": {"Zn–Se": 2.39, "In–Se": 2.58}, "neighbours": {"Zn": "4 Se at 2.39 to 2.52 Å [ZnSe₄ tetrahedron, angles 100 to 120°]", "In1 and In2": "4 Se at 2.58 to 2.63 Å [InSe₄ tetrahedron]", "Se1 and Se2": "3 Zn at 2.50 to 2.52 Å and 1 In at 2.61 to 2.63 Å", "Se3": "3 Zn at 2.39 Å", "Se4": "1 Zn at 2.46 Å and 2 In at 2.58 Å"}, "shortest_distances_of_other_pairs_Å": {"Zn–Zn": 3.77, "Zn–In": 3.9}, "lowest_mixture_of_other_formulas": [{"formula": "ZnIn2Se4", "space_group": "I-4", "share_of_atoms": 0.636, "formation_energy_eV_per_atom": -0.737, "structure_is_from": "the Materials Project"}, {"formula": "ZnSe", "space_group": "F-43m", "share_of_atoms": 0.364, "formation_energy_eV_per_atom": -0.828, "structure_is_from": "the Materials Project"}], "energy_above_that_mixture_meV_per_atom": 19}, "notes_on_the_results": {"notes": ["Through its 4 Se, Zn shares corners with 6 Zn (Zn–Se–Zn 104 to 111°) and 4 In. Through its 4 Se, each In shares corners with 6 Zn and 3 In (In–Se–In 102°).", "No moments survive from a start with parallel spins.", "The band gap is direct, at Γ."], "on_the_method": {"known_error": "On compounds with a large volume per atom in our tests, it missed measured formation enthalpies by 0.06 eV per atom and volumes by 1.7% on average. Its competing phases and elements may have used any of our builds. Put on one zero, their energies agreed within 0.13 meV per atom in nine of ten, but about one magnetic run in fifty ended in another state."}}, "run_times": {"relaxation_and_ground_state": ["The learned potential PET-MAD, first guess at the structure, which DFT may not use (11 atoms): 12 s on 4 vCPUs (AMD EPYC).", "r²SCAN+rVV10 single point, 2 runs (11 atoms): 17 s (50 k-points, spin-polarised) and 22 s (162 k-points) on 4 vCPUs (AMD EPYC).", "r²SCAN+rVV10 relaxation (11 atoms, 50 k-points, 6 steps): 10 s on 16 vCPUs (AMD EPYC).", "r²SCAN+rVV10 single point with band energies (11 atoms, 50 k-points, bands at 40 k-points): 7 s on 16 vCPUs (AMD EPYC).", "r²SCAN+rVV10 single point with band energies, 2 runs (11 atoms, 50 k-points): 11 s (bands at 3 k-points) and 19 s (bands at 15 k-points) on 4 vCPUs (AMD EPYC).", "Together these used 9.9 vCPU-minutes."]}}